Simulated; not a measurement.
{"series": "HI* → H* + I* on CsCl-type RuSi(110)", "what_changes": "the layer that covers the face", "about": "These values are gathered from the members' own records, and the series may have further members that aren't given here. A pair of members is compared in the methods that have both. The methods disagree on it if two put it in opposite orders, each by more than any stated margin, and it's otherwise too close to tell if one is within that margin. Signs are counted likewise. A percentage is null where the mean size is within the margin. Agreement between methods doesn't show that they're right.", "quantities": [{"quantity": "the top above the free molecule, in eV", "methods_and_checks": ["Plane-wave PAW DFT. rev-vdW-DF2 made the structures and vibrations, from starts that learned potentials proposed, and r²SCAN+rVV10, optB88-vdW and RPBE are single points on those structures. optB88-vdW is close kin to rev-vdW-DF2, so their agreement shows little. RPBE has no dispersion, so it binds large fragments too weakly, to the slab and to each other. A star marks what is adsorbed. Energies are electronic, with no zero-point energy unless they say so. PET-MAD ran with D3 dispersion. A covered cell keeps its whole layer, and no barrier to getting through that is counted. Against 15 barriers of small molecules on Ru, Rh, Ir and NiAl, derived from measurements (three are those of functionals that match molecular beams, one of them RPBE), the mean absolute error was 0.41 eV (46% of the mean size) in rev-vdW-DF2, 0.50 (55%) in r²SCAN+rVV10, 0.35 (39%) in optB88-vdW and 0.16 (18%) in RPBE. On average rev-vdW-DF2 put the 7 from the gas 0.56 eV (77%) too low, the 5 splittings on the surface 0.29 eV (31%) too low and the 3 recombinations 0.28 eV (22%) too high. In rev-vdW-DF2, 29 differences between them of over 0.2 eV (0.87 on average) were 58% off, and 86% had the right sign. So rev-vdW-DF2 missed our pass mark (0.2 eV and 25%, with differences under 50% off and 85% right in sign). RPBE met it. Trends between faces are barely tested. No measured case had a halogen, a precursor or a large ligand, or was on Mo or a silicide. That check is of clean faces. Among spectators only two values were checked, water's binding among O on Ru and CO's barrier to burning among O on Rh (with 0.44 of a layer, against the measured 0.5), and the mean absolute error was 0.18 eV (20% of the mean size) in rev-vdW-DF2, 0.33 (37%) in r²SCAN+rVV10, 0.18 (21%) in optB88-vdW and 0.27 (30%) in RPBE. These are too few for a pass."], "members": [{"member": "none", "note": "The saddle's mode hardly changes the reacting I–H distance, so it's mainly another motion, such as a turn, a slide or an approach to the slab.", "rev-vdW-DF2": -0.54, "r²SCAN+rVV10": -0.59, "optB88-vdW": -0.52, "RPBE": 0.04}, {"member": "I*, 5 in the cell, or 5.1 a nm²", "note": "Its own record lists doubts.", "rev-vdW-DF2": -0.26, "r²SCAN+rVV10": -0.24, "optB88-vdW": -0.27, "RPBE": 0.64}], "agreement": {"margin": 0.05, "all methods but RPBE": {"on_each_member's_sign": {"agree": 2, "disagree": 0}, "on_each_pair's_order": {"agree": 1, "disagree": 0}}, "all methods": {"on_each_member's_sign": {"agree": 0, "disagree": 1, "too_close_to_tell": 1}, "on_each_pair's_order": {"agree": 1, "disagree": 0}}, "r²SCAN+rVV10 against rev-vdW-DF2": {"on_each_member's_sign": {"agree": 2, "disagree": 0}, "on_each_pair's_order": {"agree": 1, "disagree": 0}, "mean_difference": -0.015, "mean_absolute_difference_as_percent_of_the_mean_size": 8.7, "mean_absolute_difference_in_changes_between_members_as_percent_of_their_mean_size": 25.0}, "optB88-vdW against rev-vdW-DF2": {"on_each_member's_sign": {"agree": 2, "disagree": 0}, "on_each_pair's_order": {"agree": 1, "disagree": 0}, "mean_difference": 0.005, "mean_absolute_difference_as_percent_of_the_mean_size": 3.8, "mean_absolute_difference_in_changes_between_members_as_percent_of_their_mean_size": 10.7}, "RPBE against rev-vdW-DF2": {"on_each_member's_sign": {"agree": 0, "disagree": 1, "too_close_to_tell": 1}, "on_each_pair's_order": {"agree": 1, "disagree": 0}, "mean_difference": 0.74, "mean_absolute_difference_as_percent_of_the_mean_size": 185.0, "mean_absolute_difference_in_changes_between_members_as_percent_of_their_mean_size": 114.3}}}]}